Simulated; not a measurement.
{"series": "Capture at the (0/-1) level of B_Si in β-Si₃N₄, alone and with a neighbouring defect", "what_changes": "the neighbour", "about": "These values are gathered from the members' own records, and the series may have further members that aren't given here. A pair of members is compared in the methods that have both. The methods disagree on it if two put it in opposite orders, each by more than any stated margin, and it's otherwise too close to tell if one is within that margin. Signs are counted likewise. A percentage is null where the mean size is within the margin. Agreement between methods doesn't show that they're right.", "quantities": [{"quantity": "the level above the valence band, in eV", "methods_and_checks": ["DFT, in supercells of 120 to 224 sites, with the screened hybrid HSE06, r²SCAN with 1/ε∞ of exact exchange (DD-r²SCAN), the middle-range hybrid HISS and plain r²SCAN. Each has its own band edges and its own curves, along the line between the two charges' minima. A small v is a vacancy. HSE06's levels passed their lab check, missing 55 measured ones, mostly in Si, Ge and GaN, by 0.13 eV on average (10% of the gap), while HISS's and r²SCAN's failed it. HSE06's differences within a host missed by 0.14 eV, nearly their own mean size, its only three in oxides were about 0.4 eV too shallow, and no gate oxide or silicon nitride was checked."], "members": [{"member": "B_Si", "HSE06": 0.8, "DD-r²SCAN": 1.41, "HISS": 1.28}, {"member": "B_Si–v_N", "note": "It lies on site 1 of N's 2 kinds (3 Si at a mean 1.73 Å in the crystal). -1 is never the stable charge.", "HSE06": 4.83, "DD-r²SCAN": 5.38, "HISS": 5.43, "r²SCAN": 4.17}, {"member": "B_Si–B_Si", "note": "Its own record has further notes.", "HSE06": 1.61, "HISS": 2.17, "r²SCAN": 0.72}, {"member": "B_Si–C_N", "note": "It lies on site 1 of N's 2 kinds (3 Si at a mean 1.73 Å in the crystal). Its own record has further notes.", "HSE06": 1.68, "DD-r²SCAN": 1.95, "HISS": 1.97, "r²SCAN": 0.9}, {"member": "B_Si–O_N", "note": "It lies on site 1 of N's 2 kinds (3 Si at a mean 1.73 Å in the crystal). -1 is never the stable charge.", "HSE06": 5.62, "DD-r²SCAN": 6.15, "HISS": 6.23, "r²SCAN": 4.88}, {"member": "B_Si–Si_N", "note": "It lies on site 1 of N's 2 kinds (3 Si at a mean 1.73 Å in the crystal). -1 is never the stable charge. Its own record has further notes. The search for starts, in HSE06 or r²SCAN, met a state well under its own lowest B_Si–Si_N(0), at this charge or another, in which the host had rearranged further or another defect had formed. That state wasn't taken as a start. The search for starts, in HSE06 or r²SCAN, met a state well under its own lowest B_Si–Si_N(-1), at this charge or another, in which the host had rearranged further or another defect had formed. That state wasn't taken as a start.", "HSE06": 4.26, "DD-r²SCAN": 4.74, "HISS": 4.8, "r²SCAN": 3.54}, {"member": "B_Si–P_Si", "note": "-1 is never the stable charge. Its own record has further notes.", "HSE06": 4.99, "DD-r²SCAN": 5.56, "HISS": 5.65, "r²SCAN": 4.28}, {"member": "B_Si–Ti_Si", "HSE06": 0.78, "DD-r²SCAN": 1.35, "HISS": 1.22, "r²SCAN": 0.32}, {"member": "B_Si–Ge_Si", "DD-r²SCAN": 1.44, "HISS": 1.31, "r²SCAN": 0.38}, {"member": "B_Si–Hf_Si", "HSE06": 0.9, "DD-r²SCAN": 1.45, "HISS": 1.32, "r²SCAN": 0.42}]}, {"quantity": "the mean of the two charges' relaxation energies, in eV", "methods_and_checks": ["DFT, in supercells of 120 to 224 sites, with the screened hybrid HSE06, r²SCAN with 1/ε∞ of exact exchange (DD-r²SCAN), the middle-range hybrid HISS and plain r²SCAN. Each has its own band edges and its own curves, along the line between the two charges' minima. A small v is a vacancy. These missed their lab check: 20 in HSE06, mostly in GaN, were too large by 0.17 eV on average (53% of their mean), as an offset and not a factor, though changes within a host were good to 28%."], "members": [{"member": "B_Si", "note": "HSE06's and r²SCAN's rest on an extended curve.", "DD-r²SCAN": 1.01, "HISS": 1.08}, {"member": "B_Si–v_N", "note": "It lies on site 1 of N's 2 kinds (3 Si at a mean 1.73 Å in the crystal). -1 is never the stable charge.", "HSE06": 0.83, "DD-r²SCAN": 0.89, "HISS": 0.92, "r²SCAN": 0.79}, {"member": "B_Si–B_Si", "note": "Its own record has further notes.", "HSE06": 3.0, "DD-r²SCAN": 3.26, "HISS": 3.5}, {"member": "B_Si–C_N", "note": "It lies on site 1 of N's 2 kinds (3 Si at a mean 1.73 Å in the crystal). Its own record has further notes.", "HSE06": 2.17, "DD-r²SCAN": 2.18, "HISS": 2.39, "r²SCAN": 1.77}, {"member": "B_Si–O_N", "note": "It lies on site 1 of N's 2 kinds (3 Si at a mean 1.73 Å in the crystal). -1 is never the stable charge. HSE06's rests on an extended curve. In HISS and r²SCAN the relaxation energy of B_Si–O_N(-1) is from a calculated point that the curves leave out, where the carrier has partly spread.", "HSE06": 1.1, "DD-r²SCAN": 1.27, "HISS": 1.26, "r²SCAN": 1.06}, {"member": "B_Si–Si_N", "note": "It lies on site 1 of N's 2 kinds (3 Si at a mean 1.73 Å in the crystal). -1 is never the stable charge. Its own record has further notes.", "HSE06": 1.27, "DD-r²SCAN": 1.36, "HISS": 1.39, "r²SCAN": 1.25}, {"member": "B_Si–P_Si", "note": "-1 is never the stable charge. Its own record has further notes. HSE06's, DD-r²SCAN's, HISS's and r²SCAN's rest on an extended curve.", "HSE06": 1.64, "DD-r²SCAN": 1.81, "HISS": 1.81, "r²SCAN": 1.62}, {"member": "B_Si–Ti_Si", "note": "HSE06's and r²SCAN's rest on an extended curve.", "HSE06": 0.77, "DD-r²SCAN": 0.88, "HISS": 0.95}, {"member": "B_Si–Ge_Si", "note": "HSE06's and r²SCAN's rest on an extended curve.", "HSE06": 0.81, "DD-r²SCAN": 0.94, "HISS": 1.0, "r²SCAN": 0.6}, {"member": "B_Si–Hf_Si", "note": "r²SCAN's rests on an extended curve.", "HSE06": 0.75, "DD-r²SCAN": 0.86, "HISS": 0.91, "r²SCAN": 0.6}]}, {"quantity": "the classical barrier to capturing an electron, in eV, where the level is in the gap and the curves give one under 2.5", "methods_and_checks": ["DFT, in supercells of 120 to 224 sites, with the screened hybrid HSE06, r²SCAN with 1/ε∞ of exact exchange (DD-r²SCAN), the middle-range hybrid HISS and plain r²SCAN. Each has its own band edges and its own curves, along the line between the two charges' minima. A small v is a vacancy. These missed their lab check: half of 16 in HSE06 were 0.12 to 2.3 eV where the measured activation energy is under 0.09, so a high one doesn't show that the real capture is slow."], "members": [{"member": "B_Si", "note": "HSE06's is over 2.5."}, {"member": "B_Si–v_N", "note": "It lies on site 1 of N's 2 kinds (3 Si at a mean 1.73 Å in the crystal). -1 is never the stable charge. HSE06's, DD-r²SCAN's, HISS's and r²SCAN's rest on an extended curve.", "HSE06": 0.01, "HISS": 0.03, "r²SCAN": 0.0}, {"member": "B_Si–B_Si", "note": "Its own record has further notes. HSE06's is not found, as too few points count."}, {"member": "B_Si–C_N", "note": "It lies on site 1 of N's 2 kinds (3 Si at a mean 1.73 Å in the crystal). Its own record has further notes. HSE06's, DD-r²SCAN's, HISS's and r²SCAN's rest on an extended curve.", "HSE06": 0.04, "HISS": 0.05, "r²SCAN": 0.05}, {"member": "B_Si–O_N", "note": "It lies on site 1 of N's 2 kinds (3 Si at a mean 1.73 Å in the crystal). -1 is never the stable charge.", "DD-r²SCAN": 0.01}, {"member": "B_Si–Si_N", "note": "It lies on site 1 of N's 2 kinds (3 Si at a mean 1.73 Å in the crystal). -1 is never the stable charge. Its own record has further notes. HSE06's, DD-r²SCAN's and HISS's rest on an extended curve.", "HSE06": 0.0, "HISS": 0.01, "r²SCAN": 0.0}, {"member": "B_Si–P_Si", "note": "-1 is never the stable charge. Its own record has further notes. HSE06's, DD-r²SCAN's, HISS's and r²SCAN's rest on an extended curve.", "HSE06": 0.08, "DD-r²SCAN": 0.01, "HISS": 0.07}, {"member": "B_Si–Ti_Si", "note": "HSE06's is over 2.5."}, {"member": "B_Si–Ge_Si", "note": "HSE06's is over 2.5."}, {"member": "B_Si–Hf_Si", "note": "HSE06's is over 2.5."}]}, {"quantity": "the classical barrier to capturing a hole, in eV, where the level is in the gap and the curves give one under 2.5", "methods_and_checks": ["DFT, in supercells of 120 to 224 sites, with the screened hybrid HSE06, r²SCAN with 1/ε∞ of exact exchange (DD-r²SCAN), the middle-range hybrid HISS and plain r²SCAN. Each has its own band edges and its own curves, along the line between the two charges' minima. A small v is a vacancy. These missed their lab check: half of 16 in HSE06 were 0.12 to 2.3 eV where the measured activation energy is under 0.09, so a high one doesn't show that the real capture is slow."], "members": [{"member": "B_Si", "note": "HSE06's, DD-r²SCAN's, HISS's and r²SCAN's rest on an extended curve.", "HSE06": 0.0, "HISS": 0.03, "r²SCAN": 0.03}, {"member": "B_Si–v_N", "note": "It lies on site 1 of N's 2 kinds (3 Si at a mean 1.73 Å in the crystal). -1 is never the stable charge. HSE06's is over 2.5."}, {"member": "B_Si–B_Si", "note": "Its own record has further notes. HISS's rests on an extended curve."}, {"member": "B_Si–C_N", "note": "It lies on site 1 of N's 2 kinds (3 Si at a mean 1.73 Å in the crystal). Its own record has further notes. HSE06's is not found, as the level stops moving."}, {"member": "B_Si–O_N", "note": "It lies on site 1 of N's 2 kinds (3 Si at a mean 1.73 Å in the crystal). -1 is never the stable charge. HSE06's is over 2.5."}, {"member": "B_Si–Si_N", "note": "It lies on site 1 of N's 2 kinds (3 Si at a mean 1.73 Å in the crystal). -1 is never the stable charge. Its own record has further notes. HSE06's is not found, as the level stops moving."}, {"member": "B_Si–P_Si", "note": "-1 is never the stable charge. Its own record has further notes."}, {"member": "B_Si–Ti_Si", "note": "HSE06's, DD-r²SCAN's, HISS's and r²SCAN's rest on an extended curve.", "HSE06": 0.0, "HISS": 0.04, "r²SCAN": 0.03}, {"member": "B_Si–Ge_Si", "note": "HSE06's, DD-r²SCAN's, HISS's and r²SCAN's rest on an extended curve.", "HSE06": 0.01, "HISS": 0.05, "r²SCAN": 0.01}, {"member": "B_Si–Hf_Si", "note": "HSE06's, DD-r²SCAN's, HISS's and r²SCAN's rest on an extended curve.", "HSE06": 0.02, "HISS": 0.07, "r²SCAN": 0.0}]}]}